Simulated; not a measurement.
{"formula": "MgGeB2O6", "space_group": "C2/c", "property": "band gap under pressure", "method": {"name": "r²SCAN, from cells of slightly less and more volume with the shape and atoms relaxed, at 0 K", "program": "dft", "known_error": "In our tests of r²SCAN on nine mostly stiff crystals without moments, the gap's dE/d ln V was on average 1.0 eV from the measured one and its dE/dP 7 meV per GPa, though a soft crystal's error per GPa can be many times that."}, "notes": ["The remaining notes are on the crystal's structure and ground state.", "The gap in r²SCAN is typically 20 to 30% too narrow, by our tests."], "caution": "The crystal's structure or ground state is in some doubt; see the notes after the results.", "structure": {"cell": {"a": 9.247, "b": 8.187, "c": 5, "beta": 113.12}, "sites": [["Mg", "4e", 0, 0.1002, 0.25], ["Ge", "4e", 0, 0.7203, 0.25], ["B", "8f", 0.2068, 0.4199, 0.1703], ["O", "8f", 0.1107, 0.2769, 0.136], ["O", "8f", 0.1243, 0.1026, 0.6854], ["O", "8f", 0.1588, 0.4535, 0.8357]], "relaxed_in": "r²SCAN", "starting_structure": "a calculated one from the Alexandria database"}, "values": {"gap_slope_with_pressure_meV_per_GPa": 31.2, "gap_slope_with_log_volume_eV": -6.01, "least_direct_gap_slope_with_log_volume_eV": -6.93, "hydrostatic_bulk_modulus_GPa": 192}, "ground_state": {"method": "r²SCAN", "program": "dft", "energy_above_hull_meV_per_atom": 88, "band_gap_eV": 4.42, "magnetic_order": "none"}, "notes_on_the_results": {"notes": ["With 2% less and more volume (steps of 0.02 in ln V), and the shape and atoms relaxed, the pressure changes by +4.00 and −3.70 GPa, which is a bulk modulus of 192 GPa. Each 1% of volume changes a by 0.26%, b by 0.32% and c by 0.44%, and the angles too.", "The r²SCAN gap changes by +120 meV when squeezed and by −120 meV when stretched, so dE/d ln V is −6.01 eV and dE/dP is 31.2 meV per GPa.", "The least direct gap changes by +138 meV when squeezed and by −139 meV when stretched, so its dE/d ln V is −6.93 eV and its dE/dP is 36.0 meV per GPa.", "The remaining notes are on the crystal's structure and ground state.", "The crystal lies 88 meV per atom above another structure of this formula, one from Alexandria in space group R-3."]}, "run_times": {"this_property": ["r²SCAN relaxation in a fixed cell, 7 runs (20 atoms, 245 k-points): from 8 s (2 steps) to 21 s (6 steps) on 16 vCPUs, summing to 99 s.", "r²SCAN single point with band energies, 3 runs (20 atoms, 60 k-points, bands at 69 k-points): 5 to 8 s each on 16 vCPUs, summing to 19 s.", "Together these used 31 vCPU-minutes."]}}